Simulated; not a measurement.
{"formula": "LaZn2", "space_group": "Imma", "property": "plasma frequency and Fermi velocity", "method": {"name": "r²SCAN", "program": "The DFT code and BoltzTraP2 26.3.1", "known_error": "In our tests on 28 metals, its plasma frequencies missed the measured ones by 13% in the median and were mostly too high, most of all in the magnets Fe and FeSn, at 1.7 and 2.6 times the measured."}, "notes": ["BoltzTraP2 interpolated the bands from 2178 irreducible k-points. The sums over the Fermi surface are at 300 K, without spin–orbit coupling. The plasma frequency is Drude's, unscreened. All electrons are taken to have one mean free path λ, which isn't calculated. Correlations that make electrons heavier are left out."], "caution": "The crystal's structure or ground state is in some doubt; see the notes after the results.", "structure": {"cell": {"a": 4.671, "b": 7.61, "c": 7.462}, "sites": [["La", "4e", 0, 0.25, 0.0427], ["Zn", "8h", 0, 0.0633, 0.6635]], "relaxed_in": "r²SCAN", "starting_structure": "a calculated one from the Materials Project"}, "values": {"plasma_frequency_eV": 3.69, "rms_fermi_velocity_1e5_m_per_s": 3.58, "resistivity_times_mean_free_path_1e-16_ohm_m2": 14.2, "lowest_plasma_frequency_eV": 3.64, "highest_plasma_frequency_eV": 3.74, "resistivity_times_mean_free_path_along_best_axis_1e-16_ohm_m2": 13.3, "resistivity_times_mean_free_path_along_worst_axis_1e-16_ohm_m2": 15.3}, "ground_state": {"method": "r²SCAN", "program": "dft", "energy_above_hull_meV_per_atom": 0, "magnetic_order": "none"}, "notes_on_the_results": {"notes": ["The plasma frequency is 3.74 eV along a, 3.68 along b and 3.64 along c, with a root mean square of 3.69.", "The resistivity times λ is 13.3 × 10⁻¹⁶ Ω m² along b, 14.1 along a and 15.3 along c, with a harmonic mean of 14.2.", "The remaining notes are on the crystal's structure and ground state.", "Learned potentials relaxed some other structures of this formula and put them higher, and DFT didn't calculate them, so one may still be lower."]}, "run_times": {"this_property": ["r²SCAN single point with band energies (6 atoms, 360 k-points, bands at 106 k-points): 12 s on 4 vCPUs (AMD EPYC).", "r²SCAN single point with band energies, 6 runs (6 atoms, 360 k-points): from 6 s (bands at 320 k-points) to 47 s (bands at 2,178 k-points) on 16 vCPUs, summing to 83 s.", "BoltzTraP2, band interpolation and Boltzmann transport, 4 runs (6 atoms, 5 bands): from 4 s (106 irreducible k-points) to 26 s (2,178 irreducible k-points) on 4 vCPUs (AMD EPYC), summing to 42 s.", "Together these used 26 vCPU-minutes."]}}